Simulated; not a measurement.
{"material": "amorphous SiO₂/largely crystalline HfO₂ with an oxide layer of 75% Rb and 25% Ge", "family": "dipole layers between amorphous silica and largely crystalline hafnia", "design": {"dopant": "Rb", "codopant": "Ge", "share": 25}, "added_cations_1e14_per_cm2": {"Ge": 1.81, "Rb": 5.44}, "method": "Learned potentials made this structure. NEP89 quenched the two films, and PET-MAD relaxed them, and then, with every mass set to 25 u, melted the middle of the stack at 5000 K, held it at 3200 K for 4.5 ps, cooled it to 1400 K in 9 ps and then to 100 K, and relaxed it. r²SCAN at 500 eV (PAW, Γ point, dipole correction) then relaxed it for up to 12 steps, towards 0.12 eV/Å. Atoms tagged 0 stayed where the potentials put them, and those tagged 2 moved as one body. The undoped stacks' and crystalline oxides' values were calculated beforehand in the DFT code, with the same PAW files. A threshold shift is the vacuum step of a blank, which is the same stack with a layer of HfO₂, less this stack's.", "check_against_measurements": "This method missed its check: for six elements, differences between mean shifts were 0.32 V off, where 0.25 was allowed and predicting no change gives 0.44. That supports a large change's direction, and not its size. The other quantities are unchecked. No measured shift was compared for Ge. No measured shift was compared for Rb.", "limits": "There is no silicon channel, gate metal or fixed charge, and the layer was put at the interface by hand. The potentials have no explicit long-range electrostatics. PET-MAD's energies favour large dipoles more than r²SCAN's do, so it probably exaggerates differences between layers. The slab's free faces can set its gap. The melt's height is fixed by an assumed volume for each oxide, which the added thickness mostly repeats.", "note": "This is one small glass. Its step scatters from glass to glass by 0.6 to 1.2 V, depending on the layer, so only the mean of many is a prediction. A state's shares are as the DFT code divides it among the atoms, and another division would give other shares.", "zero_of_the_shifts": "The blank only adds HfO₂ to HfO₂, which should shift nothing, yet its vacuum step lies 0.26 ± 0.05 V from that of the stack with no layer, for an unknown cause. So the zero of these shifts is unsure by about that much, and those from the blank were mostly more negative than the measured ones.", "threshold_shift_of_all_cells_V": {"mean": -1.638, "standard_error": 0.102, "cells": 123, "mean_from_the_stack_with_no_layer": -1.373}, "r2SCAN": {"vacuum_step_hafnia_less_silica_eV": -1.076, "slab_gap_eV": 4.198, "highest_filled_state_shares": {"O": 0.91, "Si": 0.0, "Hf": 0.05, "Ge": 0.0, "Rb": 0.03}, "lowest_empty_state_shares": {"O": 0.58, "Si": 0.03, "Hf": 0.2, "Ge": 0.07, "Rb": 0.12}, "threshold_shift_V": 0.1, "largest_force_left_eV_per_angstrom": 0.111, "dopants": {"Ge": {"effective_coordination_number": 3.86, "oxygen_bond_angstrom": 1.771, "share_of_its_oxygens_on_Si": 0.12, "share_of_its_oxygens_on_Hf": 0.75}, "Rb": {"effective_coordination_number": 5.22, "oxygen_bond_angstrom": 2.872, "share_of_its_oxygens_on_Si": 0.57, "share_of_its_oxygens_on_Hf": 0.39}}, "Si_O_Si_bridges": 47, "oxygens_on_one_Si": 3, "O_O_bonds": 0}, "structure_from_the_learned_potentials": {"cell_angstrom": [10.5, 10.5, 30.0], "elements": "O O O O O O Si O Si Si Si O O O O O Si Si Si O O O O O O Si Si Si O O O Si O O O O Si O O O O Si O O O O Si Si O O Si Si O O Si O O O O O Si Si Si Si O O O Si O O O Si O O Hf O O Hf O Hf O O O Hf O Hf O O O O Hf O Hf Hf Hf Hf O O O O O O Hf O O O Hf O Hf O O O O Hf O O Hf Hf O O O Hf O O Hf O Hf O O O Hf Hf O O O Hf Hf O O O O Hf O O O Ge O Rb O O Rb Rb O Rb Rb Ge O O Rb", "tags": "101110011011010001010010011000100001011110010000100011110011111001010101211122122221221112212111211211222111121122221212211221122111221221112221111111111111111", "positions_angstrom": [[7.879, 2.664, 9.98], [5.072, 6.774, 6.747], [5.885, 4.008, 9.902], [7.749, 4.493, 11.815], [9.642, 0.171, 12.27], [7.881, 7.636, 6.41], [1.552, 8.604, 6.753], [5.818, 8.723, 11.043], [4.592, 4.986, 9.848], [4.148, 9.952, 6.585], [8.037, 0.41, 11.871], [5.144, 6.426, 10.345], [2.979, 3.093, 6.655], [3.297, 2.162, 12.659], [3.766, 5.393, 8.477], [9.77, 1.144, 8.842], [4.413, 2.364, 6.886], [5.734, 9.097, 12.641], [8.202, 1.289, 9.246], [3.518, 4.324, 10.92], [1.189, 4.68, 8.236], [5.832, 3.13, 6.578], [1.831, 0.07, 12.445], [2.469, 7.542, 7.617], [9.342, 5.638, 5.689], [0.699, 6.769, 11.918], [3.336, 0.615, 12.137], [9.357, 4.074, 6.136], [6.7, 7.83, 8.602], [0.802, 9.751, 7.616], [0.451, 8.347, 12.272], [0.252, 5.694, 9.097], [4.373, 0.968, 6.038], [9.897, 6.681, 8.097], [2.63, 5.498, 6.154], [7.76, 6.888, 10.729], [3.447, 0.871, 9.039], [7.502, 1.894, 12.188], [0.64, 9.869, 10.2], [5.562, 3.31, 12.264], [9.74, 6.092, 12.259], [7.42, 2.819, 6.858], [1.883, 1.278, 8.856], [3.696, 4.605, 13.58], [0.444, 3.66, 6.048], [4.423, 2.023, 8.474], [1.805, 4.212, 6.78], [0.62, 0.262, 8.856], [7.189, 9.909, 12.812], [3.784, 10.035, 8.178], [9.432, 7.019, 6.557], [6.34, 7.835, 7.024], [4.494, 10.226, 12.842], [9.574, 4.952, 9.946], [6.347, 7.482, 10.158], [1.03, 6.511, 10.327], [8.34, 2.939, 5.45], [7.462, 1.465, 7.791], [5.666, 7.996, 13.737], [3.723, 0.601, 10.584], [3.982, 3.616, 12.315], [8.665, 5.604, 11.114], [2.283, 5.248, 14.207], [3.541, 6.37, 7.202], [8.438, 3.956, 7.534], [7.862, 0.074, 10.271], [2.795, 9.296, 5.88], [6.857, 3.258, 11.148], [5.598, 9.187, 6.46], [8.635, 1.484, 17.604], [0.24, 7.899, 6.013], [0.507, 9.886, 11.795], [7.825, 3.078, 22.532], [3.715, 1.343, 20.885], [2.605, 6.623, 20.479], [6.043, 1.533, 17.104], [7.824, 10.079, 22.533], [3.986, 1.324, 23.029], [5.792, 4.816, 17.271], [1.321, 6.573, 24.124], [7.868, 1.326, 24.489], [10.353, 6.575, 22.73], [10.352, 3.075, 22.732], [7.492, 3.121, 20.491], [2.615, 4.824, 24.5], [1.321, 3.073, 24.125], [3.639, 8.321, 20.9], [6.281, 10.138, 18.691], [3.52, 10.39, 18.741], [7.868, 4.825, 24.487], [6.575, 3.072, 24.119], [8.946, 1.5, 20.778], [9.238, 4.824, 23.017], [2.194, 2.978, 20.405], [4.811, 4.661, 18.988], [7.424, 9.813, 20.435], [0.175, 1.323, 24.545], [1.241, 4.948, 20.36], [8.78, 9.826, 18.857], [5.429, 1.322, 24.55], [3.497, 3.045, 18.843], [7.435, 9.64, 16.081], [1.321, 10.072, 24.125], [0.174, 4.824, 24.546], [2.575, 6.577, 22.543], [3.768, 4.891, 20.855], [10.186, 4.731, 19.073], [0.908, 7.732, 17.351], [7.169, 3.276, 17.174], [10.351, 10.073, 22.734], [3.186, 6.203, 18.432], [1.192, 1.22, 20.675], [5.099, 10.073, 22.737], [6.575, 6.572, 24.118], [2.616, 1.327, 24.502], [5.428, 8.322, 24.55], [4.975, 1.199, 19.207], [9.238, 1.324, 23.017], [0.818, 10.141, 18.778], [2.573, 3.078, 22.542], [7.826, 6.577, 22.532], [7.772, 6.591, 20.469], [5.975, 3.009, 19.156], [2.616, 8.326, 24.499], [3.988, 8.323, 23.028], [0.768, 5.016, 17.409], [10.252, 8.364, 18.939], [5.428, 4.823, 24.55], [7.867, 8.325, 24.487], [8.974, 4.758, 20.935], [2.382, 10.034, 20.293], [10.086, 1.153, 19.184], [0.174, 8.322, 24.547], [5.099, 3.073, 22.737], [6.424, 5.112, 20.244], [6.575, 10.072, 24.119], [9.239, 8.323, 23.017], [1.213, 8.081, 20.239], [6.448, 1.17, 20.683], [9.049, 8.348, 20.892], [5.1, 6.572, 22.736], [3.986, 4.823, 23.029], [2.573, 10.079, 22.543], [0.598, 2.864, 18.922], [9.16, 6.576, 18.895], [1.881, 6.297, 17.118], [1.308, 4.106, 14.599], [8.848, 8.169, 14.507], [7.734, 3.533, 15.426], [8.464, 3.702, 18.738], [2.039, 2.361, 16.485], [4.893, 8.382, 16.6], [6.507, 8.081, 20.352], [6.225, 5.476, 14.305], [5.952, 1.511, 14.425], [7.388, 0.212, 17.373], [1.778, 6.249, 12.985], [2.706, 6.195, 15.543], [9.65, 3.119, 13.593]]}, "structure_after_r2SCAN": {"cell_angstrom": [10.5, 10.5, 30.0], "elements": "O O O O O O Si O Si Si Si O O O O O Si Si Si O O O O O O Si Si Si O O O Si O O O O Si O O O O Si O O O O Si Si O O Si Si O O Si O O O O O Si Si Si Si O O O Si O O O Si O O Hf O O Hf O Hf O O O Hf O Hf O O O O Hf O Hf Hf Hf Hf O O O O O O Hf O O O Hf O Hf O O O O Hf O O Hf Hf O O O Hf O O Hf O Hf O O O Hf Hf O O O Hf Hf O O O O Hf O O O Ge O Rb O O Rb Rb O Rb Rb Ge O O Rb", "tags": "101110011011010001010010011000100001011110010000100011110011111001010101211122122221221112212111211211222111121122221212211221122111221221112221111111111111111", "positions_angstrom": [[7.896, 2.664, 9.977], [5.072, 6.774, 6.747], [5.885, 3.976, 9.88], [7.754, 4.486, 11.805], [9.622, 0.16, 12.235], [7.881, 7.636, 6.41], [1.552, 8.604, 6.753], [5.794, 8.712, 11.017], [4.598, 4.964, 9.84], [4.148, 9.952, 6.585], [8.014, 0.393, 11.841], [5.167, 6.393, 10.341], [2.979, 3.093, 6.655], [3.308, 2.146, 12.649], [3.766, 5.393, 8.477], [9.77, 1.144, 8.842], [4.413, 2.364, 6.886], [5.717, 9.072, 12.617], [8.202, 1.289, 9.246], [3.519, 4.296, 10.901], [1.189, 4.68, 8.236], [5.832, 3.13, 6.578], [1.811, 0.081, 12.424], [2.469, 7.542, 7.617], [9.342, 5.638, 5.689], [0.705, 6.776, 11.899], [3.33, 0.601, 12.13], [9.357, 4.074, 6.136], [6.7, 7.83, 8.602], [0.802, 9.751, 7.616], [0.44, 8.349, 12.256], [0.252, 5.694, 9.097], [4.373, 0.968, 6.038], [9.897, 6.681, 8.097], [2.63, 5.498, 6.154], [7.77, 6.893, 10.734], [3.447, 0.871, 9.039], [7.483, 1.875, 12.16], [0.64, 9.856, 10.186], [5.566, 3.316, 12.258], [9.755, 6.088, 12.244], [7.42, 2.819, 6.858], [1.883, 1.278, 8.856], [3.685, 4.593, 13.56], [0.444, 3.66, 6.048], [4.423, 2.023, 8.474], [1.805, 4.212, 6.78], [0.62, 0.262, 8.856], [7.164, 9.896, 12.776], [3.784, 10.035, 8.178], [9.432, 7.019, 6.557], [6.34, 7.835, 7.024], [4.47, 10.189, 12.834], [9.572, 4.95, 9.934], [6.351, 7.468, 10.156], [1.032, 6.522, 10.306], [8.34, 2.939, 5.45], [7.462, 1.465, 7.791], [5.68, 7.954, 13.698], [3.727, 0.592, 10.579], [3.984, 3.605, 12.307], [8.671, 5.599, 11.112], [2.283, 5.273, 14.169], [3.541, 6.37, 7.202], [8.438, 3.956, 7.534], [7.835, 0.062, 10.242], [2.795, 9.296, 5.88], [6.857, 3.25, 11.145], [5.598, 9.187, 6.46], [8.678, 1.454, 17.596], [0.24, 7.899, 6.013], [0.493, 9.883, 11.777], [7.914, 3.047, 22.511], [3.806, 1.318, 20.864], [2.696, 6.591, 20.465], [6.075, 1.513, 17.078], [7.913, 10.048, 22.512], [4.075, 1.293, 23.008], [5.875, 4.786, 17.249], [1.41, 6.542, 24.104], [7.957, 1.295, 24.468], [10.442, 6.544, 22.71], [10.441, 3.044, 22.712], [7.588, 3.094, 20.467], [2.704, 4.793, 24.48], [1.41, 3.042, 24.104], [3.727, 8.288, 20.877], [6.373, 10.098, 18.658], [3.609, 10.36, 18.725], [7.957, 4.795, 24.467], [6.664, 3.042, 24.098], [9.042, 1.471, 20.756], [9.327, 4.794, 22.996], [2.291, 2.944, 20.383], [4.903, 4.626, 18.966], [7.526, 9.786, 20.408], [0.264, 1.293, 24.524], [1.334, 4.915, 20.345], [8.877, 9.795, 18.829], [5.518, 1.292, 24.529], [3.591, 3.006, 18.814], [7.485, 9.652, 16.013], [1.41, 10.042, 24.104], [0.263, 4.794, 24.526], [2.664, 6.546, 22.522], [3.866, 4.856, 20.825], [10.28, 4.7, 19.066], [1.018, 7.737, 17.356], [7.244, 3.236, 17.156], [10.44, 10.042, 22.713], [3.274, 6.175, 18.392], [1.282, 1.197, 20.654], [5.188, 10.043, 22.716], [6.664, 6.542, 24.097], [2.705, 1.296, 24.481], [5.517, 8.292, 24.529], [5.065, 1.171, 19.19], [9.327, 1.293, 22.996], [0.906, 10.104, 18.798], [2.662, 3.047, 22.521], [7.915, 6.547, 22.511], [7.866, 6.566, 20.453], [6.07, 2.98, 19.142], [2.705, 8.295, 24.478], [4.077, 8.292, 23.007], [0.857, 5.009, 17.399], [10.338, 8.334, 18.933], [5.517, 4.793, 24.529], [7.956, 8.294, 24.466], [9.066, 4.728, 20.911], [2.476, 9.995, 20.274], [10.178, 1.126, 19.167], [0.263, 8.292, 24.526], [5.188, 3.043, 22.716], [6.524, 5.098, 20.198], [6.664, 10.042, 24.098], [9.328, 8.293, 22.996], [1.303, 8.018, 20.219], [6.538, 1.131, 20.655], [9.147, 8.321, 20.868], [5.189, 6.542, 22.715], [4.075, 4.792, 23.008], [2.662, 10.049, 22.522], [0.69, 2.837, 18.899], [9.264, 6.539, 18.885], [1.959, 6.297, 17.102], [1.273, 4.156, 14.548], [8.75, 8.101, 14.374], [7.785, 3.461, 15.395], [8.56, 3.673, 18.708], [2.08, 2.467, 16.462], [4.945, 8.36, 16.634], [6.607, 8.059, 20.337], [6.202, 5.427, 14.351], [5.982, 1.465, 14.414], [7.434, 0.193, 17.33], [1.817, 6.271, 12.93], [2.728, 6.21, 15.495], [9.674, 3.069, 13.528]]}, "run_times": ["melt and quench of 2 cells with the learned potential PET-MAD, 64 runs (159 atoms): 2,054 to 6,371 s each on 4 vCPUs (AMD EPYC, Intel Xeon).", "r²SCAN relaxation, 125 runs (159 atoms): 105 to 773 s each on 16 vCPUs (AMD EPYC, Intel Xeon).", "HSE06 single point, 4 runs (159 atoms): 440 to 1,208 s each on 16 vCPUs (AMD EPYC, Intel Xeon)."]}